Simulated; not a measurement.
{"material": "amorphous Zn₅₆Ge₂₂Ga₁₄Zr₈ oxide", "family": "amorphous oxide semiconductors", "design": {"base": "Zn", "second": "Zr", "second_percent": 8, "third": "Ge", "third_percent": 22, "fourth": "Ga", "fourth_percent": 14}, "nominal_atomic_percent": {"Ga": 5.91, "Ge": 9.28, "O": 57.81, "Zn": 23.63, "Zr": 3.38}, "method": "The learned potential PET-MAD-S 1.6 cooled 6 melts of about 101 atoms (starting temperature 3000 to 3500 K) at 65 to 76 K/ps, with its pressure corrected to DFT's, to 45% of their starting temperature, and then to 300 K in a few ps. r²SCAN+rVV10 then relaxed each glass's atoms and volume at 0 K. Springs kept the hot anions from pairing. So fast a quench leaves more disorder than a real glass has, and the composition may really crystallise or unmix. VASP then calculated the cells in r²SCAN+rVV10 at one k-point, without spin. A cell counts as relaxed if no force is over 0.15 eV/Å. A learned potential proposes how the ions follow a strain or a field, and directions in which it slides are pinned. That can leave one cell's modulus a fifth too high. The moduli are Voigt's averages, an upper bound. Neighbours are counted within 1.32 times the cation's usual distance to its three nearest anions, and their means are over the cations. The mean bond length averages each kind of bond's median. The formation energy is from the elements' crystals and molecules, whose runs had their own cutoff and k-meshes, with no correction. The electrons' responses are plain r²SCAN's. The spectrum is of independent electrons on a finer mesh, with the empty bands raised by HSE06's shift. Tauc's line is fitted where α is 30,000 to 200,000 per cm, and no gap is given where it ends well below the cells' lowest transitions. The index is at 633 nm, from ε∞ in a finite field, with that spectrum's dispersion.", "check_against_measurements": {"summary": "Against measurements on dense films and bulk glasses of oxides and oxynitrides, this method's mean error, and its root-mean-square error in a change, were: density 1% low and 5% (45 cases); Young's modulus 18% low and 21% (29 cases); index 1% high and 3% (34 cases); dielectric constant κ 3% low and 37% (76 cases); Tauc gap 13% low and 23% (31 cases, and 1 with no value). Over amorphous materials of all sorts, they were 1% high and 2% for 50 bond lengths, and 1% high and 13% for 53 coordination numbers. No formation energy or thermal conductivity was compared.", "properties": {"density": {"bar": "met", "least_change_taken_as_resolved": "12%"}, "Young's modulus": {"bar": "missed, with an error in a change of 21% (23% among films), against a bar of 11% and 64% for predicting no change", "least_change_taken_as_resolved": "26%"}, "refractive index": {"bar": "missed, with an error in a change of 4.1% among films, against a bar of 3.5% and 19% for predicting no change", "least_change_taken_as_resolved": "7%"}, "dielectric constant κ": {"bar": "missed, with an error in a change of 37% (45% among films), against a bar of 15% and 90% for predicting no change", "least_change_taken_as_resolved": "57%"}, "mean bond length": {"bar": "missed, with an error in a change of 2.7% among films, against a bar of 2% and 22% for predicting no change", "least_change_taken_as_resolved": "4%"}, "mean coordination number": {"bar": "missed, with an error in a change of 13% (15% among films), against a bar of 10% and 69% for predicting no change", "least_change_taken_as_resolved": "17%"}}}, "density_g_per_cm3": {"mean": 5.144, "standard_error": 0.017, "cells": 6}, "youngs_modulus_gpa": {"mean": 88.874, "standard_error": 3.768, "cells": 6}, "refractive_index": {"mean": 1.926, "standard_error": 0.001, "cells": 4}, "static_dielectric_constant": {"mean": 11.888, "standard_error": 0.131, "cells": 4}, "mean_coordination": {"mean": 4.518, "standard_error": 0.045, "cells": 6}, "mean_bond_length_angstrom": {"mean": 1.945, "standard_error": 0.004, "cells": 6}, "formation_energy_ev_per_atom": {"mean": -1.891, "standard_error": 0.01, "cells": 6}, "reuss_lower_bound_on_youngs_modulus_gpa": 82.711, "neighbours": {"Ga": {"O": {"number": 4.583, "median_distance_angstrom": 1.891}}, "Ge": {"O": {"number": 4.321, "median_distance_angstrom": 1.776}}, "O": {"Ga": {"number": 0.473, "median_distance_angstrom": 1.891}, "Ge": {"number": 0.693, "median_distance_angstrom": 1.776}, "Zn": {"number": 1.779, "median_distance_angstrom": 1.992}, "Zr": {"number": 0.355, "median_distance_angstrom": 2.113}}, "Zn": {"O": {"number": 4.343, "median_distance_angstrom": 1.992}}, "Zr": {"O": {"number": 6.2, "median_distance_angstrom": 2.113}}}, "notes_on_the_results": {"remarks": ["HSE06's highest filled and lowest empty levels at Γ, which may be a defect's, lie 3.13, 3.53, 3.28, 3.58 eV apart in the cells. It puts the six levels on each side of the gap 1.32 eV further apart, on average, than r²SCAN does.", "No Tauc gap is given, since the fitted line ends below the cells' lowest transitions.", "The cells' own indices are 1.928, 1.927, 1.924, 1.925, and those cells' mean density is 5.138 g/cm³."]}, "run_times": ["melt and quench on the learned potential PET-MAD-S 1.6 (with VASP's single points, to correct its pressure), 6 runs (97 to 102 atoms): 2,259 to 3,826 s each on 16 vCPUs (AMD EPYC, Intel Xeon).", "r²SCAN+rVV10 relaxation in VASP, 6 runs (97 to 102 atoms): 925 to 2,146 s each on 16 vCPUs (AMD EPYC, Intel Xeon).", "r²SCAN response to a field in VASP, 4 runs (97 to 102 atoms): 1,915 to 3,125 s each on 16 vCPUs (AMD EPYC, Intel Xeon).", "r²SCAN+rVV10 force constants in VASP, 4 runs (97 to 102 atoms): 1,265 to 3,119 s each on 16 vCPUs (AMD EPYC).", "r²SCAN+rVV10 elastic constants in VASP, 6 runs (97 to 102 atoms): 2,205 to 5,213 s each on 16 vCPUs (AMD EPYC, Intel Xeon).", "HSE06 levels in VASP, 4 runs (97 to 102 atoms): 403 to 992 s each on 16 vCPUs (AMD EPYC, Intel Xeon).", "r²SCAN optical spectrum in VASP, 4 runs (97 to 102 atoms): 1,827 to 2,424 s each on 16 vCPUs (AMD EPYC)."]}